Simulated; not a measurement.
{"formula": "CsPO2F2", "space_group": "Pnma", "property": "vacancy", "of": {"defect": "P vacancy", "charge": 0}, "method": {"name": "r²SCAN supercell, relaxed in a fixed cell", "program": "dft", "known_error": "In 25 pure metals the vacancy's energy was 0.3 eV from the measured one on average and up to 1.1 eV off, and five vacancies other than O's in compounds with a gap were 0.2 to 1.1 eV too low; no alloy or metallic compound was checked, and of magnetic compounds only two oxides, whose O vacancies were 0.3 and 0.9 eV too high."}, "notes": ["It is in a supercell of 72 atoms that repeats every 10.6 Å.", "In the compound the chemical potential of P is at most its element's, and wherever it is lower, the vacancy costs less by as much.", "Only the neutral defect was calculated, though in a crystal with a gap a charged one may cost less.", "The remaining notes are on the crystal's structure and ground state.", "The gap in r²SCAN is typically 20 to 30% too narrow, by our tests."], "structure": {"cell": {"a": 8.315, "b": 6.882, "c": 8.019}, "sites": [["Cs", "4c", 0.1328, 0.25, 0.1432], ["P", "4c", 0.1197, 0.25, 0.6814], ["O", "8d", 0.1188, 0.0619, 0.7699], ["F", "4c", 0.2643, 0.25, 0.5535], ["F", "4c", 0.4811, 0.25, 0.9528]], "relaxed_in": "r²SCAN", "starting_structure": "a measured one from the Crystallography Open Database"}, "values": {"formation_energy_with_its_atom_put_in_its_element_eV": 10.86, "the_same_with_no_atom_moved_eV": 16.42, "element_as": "black P (space group Cmce; measured enthalpies usually start from red P or else from white P, which lies higher)", "change_of_net_moment_muB": 1.0}, "ground_state": {"method": "r²SCAN", "program": "dft", "energy_above_hull_meV_per_atom": 0, "magnetic_order": "none"}, "notes_on_the_results": {"notes": ["Relaxing moves the nearest atoms: 2 O by 0.34 Å inwards on average; 2 F by 0.20 Å outwards on average. That counts only the distance from the site, and the whole move is up to 2.75 Å. The distances that shorten by 0.4 Å or more, to under 3.6 Å, are 1 O–O from 2.59 to 1.17 Å, 1 Cs–F from 4.35 to 2.86 Å, 1 Cs–F from 4.94 to 2.87 Å, 1 Cs–F from 4.77 to 2.95 Å, 1 Cs–F from 3.62 to 3.16 Å, 1 Cs–O from 5.19 to 3.41 Å and 8 more, which may include new bonds.", "Some of its spins oppose each other, with up to 0.4 μB on one atom. The crystal's gap in r²SCAN is 6.16 eV, and the vacancy leaves 1.0 empty states in it, about 1.6 eV above the valence band, and 2.0 empty states in it, about 2.2 eV above the valence band.", "A learned potential (PET-OMat) gave DFT its first guess. It also pushed the atoms around this vacancy to look for other minima, and the lowest that it reached in that way led DFT to a higher form. From the undistorted crystal, DFT reached the same energy. Nine further starting structures for DFT had a new bond or two between the vacancy's anions, or one anion moved into the empty site. Those gave no clearly lower form. Also relaxed: the same site from a pushed guess, 0.06 eV higher (its largest move is O's 1.71 Å and its shortest new contact is O–O at 1.19 Å); the same site from a starting structure with an anion in the empty site, 0.13 eV higher (its largest move is O's 2.06 Å and its shortest new contact is O–O at 1.19 Å); the same site from a starting structure with bonded anions, 0.36 eV higher (its largest move is F's 1.56 Å, its shortest new contact is O–O at 1.18 Å and its highest filled level lies about 0.4 eV above the valence band); the same site from a starting structure with bonded anions, 2.68 eV higher; the same site from a starting structure with an anion in the empty site, 5.24 eV higher; the same site from a starting structure with an anion in the empty site, 5.28 eV higher."]}, "run_times": {"this_property": ["The learned potential PET-OMat, relaxations of a supercell with a vacancy (71 atoms, 1 defect position): 4.5 min on 16 vCPUs (AMD EPYC).", "r²SCAN relaxation in a fixed cell, 25 runs (8 k-points): from 45 s (72 atoms, 6 steps) to 4.1 min (71 atoms, spin-polarised, 21 steps) on 16 vCPUs (AMD EPYC), summing to 51 min.", "r²SCAN single point, 29 runs: from 11 s (24 atoms, 36 k-points) to 1.8 min (71 atoms, 8 k-points, spin-polarised) on 16 vCPUs (AMD EPYC), summing to 22 min.", "r²SCAN single point (24 atoms, 24 k-points): 19 s on 4 vCPUs (AMD EPYC).", "Together these used 21 vCPU-hours.", "Its runs, timed or not, include those on the perfect crystal, but not any shared ones behind its element's energy."]}}